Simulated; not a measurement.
{"formula": "MgHf2Mo", "space_group": "P4/mmm", "property": "relaxed structure and formation energy", "method": {"name": "r²SCAN", "program": "dft", "known_error": "On alloys and other crystals with few anions or none in our tests, it missed measured formation enthalpies by 0.05 eV per atom and volumes by 1.5% on average. Its competing phases and elements may have used any of our builds. Put on one zero, their energies agreed within 0.13 meV per atom in nine of ten, but about one magnetic run in fifty ended in another state."}, "notes": ["A learned potential took the relaxation's first steps, and DFT finished it. No distortion of lower symmetry was looked for, except any that an order of spins or orbitals brings, so the crystal may be unstable against one.", "The values with spin–orbit coupling rest on a further run, with no atom moved. All the others leave it out.", "The hull is built from a list of measured and predicted phases of these elements, in the same method. Most of those were relaxed by a learned potential and then loosely by DFT, which in a few left the potential's cell as it was.", "In our tests the cohesive energies of 22 transition metals missed by 0.4 eV per atom on average, and a compound carries its elements' errors in proportion.", "The states at the Fermi level are averaged over about 0.1 eV.", "Our list of phases has no other structure of this formula, so none was compared."], "structure": {"cell": {"a": 3.395, "c": 7.028}, "sites": [["Mg", "1a", 0, 0, 0], ["Hf", "2h", 0.5, 0.5, 0.2844], ["Mo", "1b", 0, 0, 0.5]], "relaxed_in": "r²SCAN", "before_relaxation": {"source": "a calculated one from the Alexandria database", "space_group": "P4/mmm", "cell": {"a": 3.404, "c": 7.036}, "sites": [["Mg", "1a", 0, 0, 0], ["Hf", "2h", 0.5, 0.5, 0.2839], ["Mo", "1b", 0, 0, 0.5]]}}, "values": {"formation_energy_eV_per_atom": -0.015, "energy_above_hull_meV_per_atom": 51, "cohesive_energy_eV_per_atom": 5.03, "band_gap_eV": 0.0, "states_at_fermi_level_per_eV_per_atom": 0.72, "unenhanced_sommerfeld_coefficient_mJ_per_K2_per_mol_of_atoms": 1.7, "density_g_per_cm3": 9.78, "volume_Å3_per_atom": 20.25, "magnetic_order": "none", "formation_energy_with_spin_orbit_eV_per_atom": -0.02, "band_gap_with_spin_orbit_eV": 0.0, "states_at_fermi_level_with_spin_orbit_per_eV_per_atom": 0.71, "dimensions_of_bonding": 3, "is_polar": false, "nearest_neighbours_Å": {"Hf–Mo": 2.84, "Mg–Hf": 3.12}, "neighbours": {"Mg": "8 Hf at 3.12 Å, 4 Mg at 3.40 Å and 2 Mo at 3.51 Å", "Hf": "4 Mo at 2.84 Å, 5 Hf (1 at 3.03 and 4 at 3.40 Å) and 4 Mg at 3.12 Å", "Mo": "8 Hf at 2.84 Å, 4 Mo at 3.40 Å and 2 Mg at 3.51 Å"}, "lowest_mixture_of_other_formulas": [{"formula": "MgHf", "space_group": "P4/nmm", "share_of_atoms": 0.5, "formation_energy_eV_per_atom": -0.007, "structure_is_from": "Alexandria"}, {"formula": "HfMo2", "space_group": "Fd-3m", "share_of_atoms": 0.375, "formation_energy_eV_per_atom": -0.166, "structure_is_from": "the Materials Project"}, {"formula": "Hf", "share_of_atoms": 0.125}], "energy_above_that_mixture_meV_per_atom": 51}, "notes_on_the_results": {"notes": ["The formation energy is relative to hcp Mg, hcp Hf and bcc Mo.", "No lower state came from starting with parallel or opposed spins."]}, "run_times": {"relaxation_and_ground_state": ["The learned potential PET-MAD, first guess at the structure, which DFT may not use (4 atoms): 14 s on 4 vCPUs (AMD EPYC).", "r²SCAN single point, 16 runs: from 4 s (4 atoms, 486 k-points, light settings) to 21 s (8 atoms, 256 k-points, spin-polarised, light settings) on 4 vCPUs (AMD EPYC), summing to 2.8 min.", "r²SCAN relaxation (4 atoms, 486 k-points, 4 steps): 9 s on 4 vCPUs (AMD EPYC).", "r²SCAN relaxation (4 atoms, 2,700 k-points, 6 steps): 12 s on 16 vCPUs (AMD EPYC).", "r²SCAN single point with band energies (4 atoms, 512 k-points, bands at 256 k-points): 12 s on 4 vCPUs (AMD EPYC).", "r²SCAN single point with density of states (4 atoms, 1,728 k-points): 14 s on 4 vCPUs (AMD EPYC).", "r²SCAN+SOC single point with density of states (4 atoms, 1,728 k-points): 16 s on 16 vCPUs (Intel Xeon).", "Together these used 22 vCPU-minutes."]}}